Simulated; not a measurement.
{"material": "YAl2Si2", "space_group": "P-3m1 (164)", "method": "Plane-wave PAW DFT in our DFT code, on a perfect, fully ordered crystal, which may really be disordered, or stable only at another pressure or temperature. The main method, r²SCAN, relaxed it at 0 K within its space group, and searched its primitive cell for a lower electronic or magnetic state. Its Fermi surface is in r²SCAN, PBEsol, LAK (the meta-GGA of Lebeda, Aschebrock and Kümmel), HSE06 and r²SCAN with spin–orbit coupling, all from that structure and any moments, with no further search. Spin–orbit coupling is left out unless it's named. The interpolated bands were cut into sheets at a row of energies, for a thermal mean at 295 K, and Chambers's formula was summed over the electrons' semiclassical orbits on them, without magnetic breakdown. Except in any section on phonons, the scattering isn't calculated. Every state is assumed to have either the same mean free path λ or the same relaxation time, whose size then cancels from the weak-field Hall coefficient.", "definitions": "The Hall tensor R is that of E = (R B) × J, and is negative for electrons. Its mean is a third of its trace. The Hall density is 1/|eR|, from that mean, and counts the carriers only for a single round pocket. ρλ is the resistivity times an equal path, and its mean is that of the mean conductivity. The Hall mobility is the size of the mean R over the mean resistivity, so in an anisotropic metal it mixes directions. It's left out where the anisotropy is extreme, or puts it above the mobility for every choice of axes. The ballistic conductance is per area of the named plane. x lies along a, y in the plane of a and b, and z at right angles to both.", "tests": "Our tests, as shares of a Hall tensor's largest component (or of 0.5e-10 m³/C, if that is more), for assumed scattering: in the main method, finer meshes and sheets moved about 4,000 metals' tensors at 0 K by a median 0.3%, about one in 100 by over 10%, and the worst by 56%. Our own sum over the triangles stands in for the orbits where the usual sheets failed, where ρλ differs over tenfold between directions, or where the tensors at 0 and 295 K lie very far apart. In PBEsol, VASP with BoltzTraP2 repeated 131 cells of up to 8 atoms within a median 2.5% for equal paths and 5% for equal times, though a tenth were over about 20% off, and the worst 73%. The finer settings moved the mean transverse magnetoresistance at 100 T nm by a median 0.3% of itself and up to 20%, where it's over 0.001%. HSE06's k-mesh is twice as coarse as the others', and neither it nor the phonons' meshes were tested.", "lab_check": "Our Hall coefficients missed their lab check, which was fixed beforehand for equal paths. In 15 nonmagnetic compounds at room temperature, two of them silicides and none an aluminide, the main method's differed from the measured ones by a median 59%, with one sign wrong, and 5 of 14 elements' signs were wrong too. For equal times the compounds' differed by 57%, with no sign wrong. With the phonons' own scattering they differed by 39%, with no sign wrong, in the 14 that gave a value. Most of the measurements are of films or were read off figures, and three doubtful ones were left out. Other studies of three of our worst misses, which we looked for only afterwards, differ from those used by up to tenfold and lie nearer to ours, so these figures may overstate our errors up to twofold.", "series": ["Crystals in P-3m1 with 2 Al, 2 Si and 1 X in the primitive cell: Hall coefficients"], "doubts": ["Some of these results are doubtful; see the notes after them."], "with_the_phonons'_scattering": "Its phonons weren't calculated, so its stability is unchecked too.", "Hall_coefficient_at_295_K_for_assumed_scattering_1e-10_m3_C": {"r²SCAN": {"equal_mean_free_paths": {"field along a": -7.7, "field along c": -2.43, "mean": -5.94}, "equal_relaxation_times": {"field along a": -1.71, "field along c": -2.09, "mean": -1.83}}, "PBEsol": {"equal_mean_free_paths": {"field along a": -7.22, "field along c": -2.05, "mean": -5.5}, "equal_relaxation_times": {"field along a": -1.81, "field along c": -1.9, "mean": -1.84}}, "LAK": {"equal_mean_free_paths": {"field along a": -7.4, "field along c": -2.77, "mean": -5.86}, "equal_relaxation_times": {"field along a": -0.877, "field along c": -2.2, "mean": -1.32}}, "HSE06": {"equal_mean_free_paths": {"field along a": -8.19, "field along c": -2.74, "mean": -6.37}, "equal_relaxation_times": {"field along a": -2.2, "field along c": -2.24, "mean": -2.21}}, "r²SCAN with spin–orbit coupling": {"equal_mean_free_paths": {"field along a": -7.71, "field along c": -2.43, "mean": -5.95}, "equal_relaxation_times": {"field along a": -1.71, "field along c": -2.09, "mean": -1.84}}}, "its_mean_for_equal_paths": {"sign": "All 5 methods with a value have it negative, though they share that assumption.", "range_across_methods_1e-10_m3_C": 0.87, "as_percent_of_their_mean_size": 15.0}, "from_that_mean": {"r²SCAN": {"sign": "as of electrons", "Hall_density_1e22_per_cm3": 1.05, "Hall_density_per_atom": 0.21, "Hall_mobility_for_each_nm_of_path_cm2_V_s": 3.37}, "PBEsol": {"sign": "as of electrons", "Hall_density_1e22_per_cm3": 1.13, "Hall_density_per_atom": 0.227, "Hall_mobility_for_each_nm_of_path_cm2_V_s": 3.16}, "LAK": {"sign": "as of electrons", "Hall_density_1e22_per_cm3": 1.07, "Hall_density_per_atom": 0.213, "Hall_mobility_for_each_nm_of_path_cm2_V_s": 3.3}, "HSE06": {"sign": "as of electrons", "Hall_density_1e22_per_cm3": 0.98, "Hall_density_per_atom": 0.196, "Hall_mobility_for_each_nm_of_path_cm2_V_s": 3.59}, "r²SCAN with spin–orbit coupling": {"sign": "as of electrons", "Hall_density_1e22_per_cm3": 1.05, "Hall_density_per_atom": 0.21, "Hall_mobility_for_each_nm_of_path_cm2_V_s": 3.37}}, "by_band_in_r²SCAN_for_equal_paths": {"about": "The bands near the Fermi level, upwards in energy, but for those with next to no part. Two that a screw axis sticks together on a face of the zone count as one.", "bands": [{"percent_of_the_conductivity": 99.8, "part_of_the_mean_Hall_coefficient_1e-10_m3_C": -5.61}, {"percent_of_the_conductivity": 0.2, "part_of_the_mean_Hall_coefficient_1e-10_m3_C": -0.33}]}, "magnetoresistance": {"about": "The rise of the resistivity in a field, in % and to no finer than 0.001, for equal paths. It depends only on the field times the path. A mean is over fields and currents along x, y and z. These values have no lab check.", "transverse_mean": {"r²SCAN": {"100 T nm": 0.73, "1000 T nm": 28.0}, "PBEsol": {"100 T nm": 0.81, "1000 T nm": 30.0}, "LAK": {"100 T nm": 0.67, "1000 T nm": 28.0}, "HSE06": {"100 T nm": 0.78, "1000 T nm": 28.0}, "r²SCAN with spin–orbit coupling": {"100 T nm": 0.73, "1000 T nm": 28.0}}, "longitudinal_mean": {"r²SCAN": {"100 T nm": 0.63, "1000 T nm": 29.0}, "PBEsol": {"100 T nm": 0.62, "1000 T nm": 29.0}, "LAK": {"100 T nm": 0.63, "1000 T nm": 30.0}, "HSE06": {"100 T nm": 0.63, "1000 T nm": 28.0}, "r²SCAN with spin–orbit coupling": {"100 T nm": 0.63, "1000 T nm": 29.0}}, "in_r²SCAN_at_100_T_nm": {"field along x": {"current along x": 0.17, "current along y": 0.19, "current along z": 1.7}, "field along y": {"current along x": 0.18, "current along y": 0.17, "current along z": 1.7}, "field along z": {"current along x": 0.31, "current along y": 0.31, "current along z": 1.6}}}, "Fermi_surface": {"r²SCAN": {"rho_lambda_1e-16_ohm_m2": {"along a": 12.5, "along c": 103.0, "mean": 17.6}, "mean_speed_1e5_m_s": 8.03, "ballistic_conductance_1e15_S_m2": {"(0001)": 0.146, "(10-10)": 0.522, "(11-20)": 0.528, "(10-11)": 0.464}}, "PBEsol": {"rho_lambda_1e-16_ohm_m2": {"along a": 12.5, "along c": 86.6, "mean": 17.4}, "mean_speed_1e5_m_s": 7.59, "ballistic_conductance_1e15_S_m2": {"(0001)": 0.16, "(10-10)": 0.524, "(11-20)": 0.531, "(10-11)": 0.467}}, "LAK": {"rho_lambda_1e-16_ohm_m2": {"along a": 12.5, "along c": 110.0, "mean": 17.8}, "mean_speed_1e5_m_s": 7.95, "ballistic_conductance_1e15_S_m2": {"(0001)": 0.143, "(10-10)": 0.52, "(11-20)": 0.525, "(10-11)": 0.461}}, "HSE06": {"rho_lambda_1e-16_ohm_m2": {"along a": 12.5, "along c": 106.0, "mean": 17.7}, "mean_speed_1e5_m_s": 8.81, "ballistic_conductance_1e15_S_m2": {"(0001)": 0.144, "(10-10)": 0.52, "(11-20)": 0.524, "(10-11)": 0.463}}, "r²SCAN with spin–orbit coupling": {"rho_lambda_1e-16_ohm_m2": {"along a": 12.5, "along c": 104.0, "mean": 17.6}, "mean_speed_1e5_m_s": 8.03, "ballistic_conductance_1e15_S_m2": {"(0001)": 0.146, "(10-10)": 0.522, "(11-20)": 0.528, "(10-11)": 0.464}}}, "at_0_K": {"Hall_coefficient_1e-10_m3_C": {"r²SCAN": {"equal_mean_free_paths": {"field along a": -7.48, "field along c": -2.2, "mean": -5.72}, "equal_relaxation_times": {"field along a": -1.74, "field along c": -2.05, "mean": -1.85}}}, "largest_change_of_a_component_with_finer_meshes_and_sheets_in_r²SCAN": {"equal_mean_free_paths": {"1e-10_m3_C": 0.023, "percent_of_the_largest_component": 0.3}, "equal_relaxation_times": {"1e-10_m3_C": 0.003, "percent_of_the_largest_component": 0.1}}}, "copper_calculated_likewise": {"Hall_coefficient_at_295_K_1e-10_m3_C": {"with_the_phonons'_scattering": {"r²SCAN": -0.399, "PBEsol": -0.389, "RPBE": -0.477}, "equal_mean_free_paths": {"r²SCAN": -0.357, "PBEsol": -0.358, "LAK": -0.35, "HSE06": -0.375}, "equal_relaxation_times": {"r²SCAN": -0.452, "PBEsol": -0.453, "LAK": -0.444, "HSE06": -0.472}}, "transverse_magnetoresistance_at_100_T_nm_percent": {"r²SCAN": 0.027, "PBEsol": 0.027, "LAK": 0.027, "HSE06": 0.028}}, "structure_in_r²SCAN": {"conventional_cell": {"lengths_A": [4.1795, 4.1795, 6.6164], "angles_deg": [90.0, 90.0, 120.0]}, "primitive_vectors_A": [[4.1795, 0.0, 0.0], [-2.0898, 3.6196, 0.0], [0.0, 0.0, 6.6164]], "fractional_sites": [["Y", 0.0, 0.0, 0.0], ["Al", 0.3333, 0.6667, 0.3577], ["Al", 0.6667, 0.3333, 0.6423], ["Si", 0.3333, 0.6667, 0.7385], ["Si", 0.6667, 0.3333, 0.2615]]}, "notes_on_the_results": {"doubts": ["In r²SCAN its ρλ differs 8.3-fold between directions, so a polycrystal's Hall coefficient can lie far from this mean."]}, "run_times": ["r²SCAN relaxation of the crystal, with a search for lower electronic states, in our DFT code (5 atoms): 37 s on 32 vCPUs (AMD EPYC).", "r²SCAN Fermi sheets at 295 K, with their orbits in a magnetic field, in our DFT code (5 atoms): 45 s on 16 vCPUs (AMD EPYC).", "r²SCAN Fermi sheets at 0 K, with their orbits in a magnetic field, in our DFT code, 2 runs (5 atoms): 8 to 59 s each on 16 vCPUs (AMD EPYC, Intel Xeon).", "PBEsol Fermi sheets at 295 K, with their orbits in a magnetic field, in our DFT code (5 atoms): 32 s on 16 vCPUs (AMD EPYC).", "LAK Fermi sheets at 295 K, with their orbits in a magnetic field, in our DFT code (5 atoms): 35 s on 16 vCPUs (Intel Xeon).", "HSE06 Fermi sheets at 295 K, with their orbits in a magnetic field, in our DFT code (5 atoms): 63 s on 16 vCPUs (Intel Xeon).", "r²SCAN with spin–orbit coupling Fermi sheets at 295 K, with their orbits in a magnetic field, in our DFT code (5 atoms): 130 s on 16 vCPUs (Intel Xeon)."]}